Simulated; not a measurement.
{"formula": "CsKYb2Bi2", "space_group": "P4mm", "property": "relaxed structure and formation energy", "method": {"name": "r²SCAN+rVV10", "program": "dft", "known_error": "On compounds with a large volume per atom in our tests, it missed measured formation enthalpies by 0.06 eV per atom and volumes by 1.7% on average. Its competing phases and elements may have used any of our builds. Put on one zero, their energies agreed within 0.13 meV per atom in nine of ten, but about one magnetic run in fifty ended in another state."}, "notes": ["A learned potential took the relaxation's first steps, and DFT finished it. No distortion of lower symmetry was looked for, except any that an order of spins or orbitals brings, so the crystal may be unstable against one.", "The hull is built from a list of measured and predicted phases of these elements, in the same method. Most of those were relaxed by a learned potential and then loosely by DFT, which in a few left the potential's cell as it was.", "Without spin–orbit coupling, which lowers free atoms of Tl, Pb, Bi and Po, the cohesive energy is too high.", "A label such as Bi1 counts that element's sites, in the structure's order.", "The formation energy is relative to bcc Cs, bcc K, fcc Yb and rhombohedral Bi.", "Our list of phases has no other structure of this formula, so none was compared.", "r²SCAN binds trivalent Yb too weakly, by about 0.6 eV for each Yb atom beyond its usual error, and divalent YbCl₂ by 0.4, in our tests against measurement.", "With spin–orbit coupling a gap in r²SCAN+rVV10 is usually too narrow, so it needn't be nearer the real one than the gap without."], "caution": "Some of these results are doubtful; see the notes after them.", "structure": {"cell": {"a": 5.351, "c": 8.733}, "sites": [["Cs", "1a", 0, 0, 0], ["K", "1b", 0.5, 0.5, 0.2741], ["Yb", "2c", 0.5, 0, 0.6326], ["Bi", "1a", 0, 0, 0.4342], ["Bi", "1b", 0.5, 0.5, 0.8343]], "relaxed_in": "r²SCAN+rVV10", "before_relaxation": {"source": "a calculated one from the Open Quantum Materials Database", "space_group": "P4mm", "cell": {"a": 5.463, "c": 8.771}, "sites": [["Cs", "1a", 0, 0, 0], ["K", "1b", 0.5, 0.5, 0.279], ["Yb", "2c", 0.5, 0, 0.6367], ["Bi", "1a", 0, 0, 0.4427], ["Bi", "1b", 0.5, 0.5, 0.8322]]}}, "values": {"formation_energy_eV_per_atom": -0.804, "energy_above_hull_meV_per_atom": 13, "cohesive_energy_eV_per_atom": 2.68, "band_gap_eV": 0.11, "gap_is_direct": true, "least_direct_gap_eV": 0.11, "density_g_per_cm3": 6.22, "volume_Å3_per_atom": 41.67, "magnetic_order": "none", "formation_energy_with_spin_orbit_eV_per_atom": -0.767, "band_gap_with_spin_orbit_eV": 0.0, "states_at_fermi_level_with_spin_orbit_per_eV_per_atom": null, "dimensions_of_bonding": 3, "is_polar": true, "nearest_neighbours_Å": {"Yb–Bi": 3.19, "Cs–Bi": 3.79, "K–Bi": 3.84}, "neighbours": {"Cs": "5 Bi (1 at 3.79 and 4 at 4.05 Å), 4 Yb at 4.18 Å and 4 K at 4.48 Å", "K": "5 Bi (1 at 3.84 and 4 at 4.03 Å), 4 Yb at 4.12 Å and 4 Cs at 4.48 Å", "Yb": "4 Bi (2 at 3.19 and 2 at 3.20 Å), 4 Yb at 3.78 Å, 2 K at 4.12 Å and 2 Cs at 4.18 Å", "Bi1": "4 Yb at 3.19 Å, 1 Cs at 3.79 Å and 4 K at 4.03 Å", "Bi2": "4 Yb at 3.20 Å, 1 K at 3.84 Å and 4 Cs at 4.05 Å"}, "lowest_mixture_of_other_formulas": [{"formula": "Yb4Bi3", "space_group": "I-43d", "share_of_atoms": 0.389, "formation_energy_eV_per_atom": -1.065, "structure_is_from": "the Materials Project"}, {"formula": "CsYbBi", "space_group": "P4/nmm", "share_of_atoms": 0.333, "formation_energy_eV_per_atom": -0.841, "structure_is_from": "OQMD"}, {"formula": "CsK2Bi", "space_group": "Fm-3m", "share_of_atoms": 0.222, "formation_energy_eV_per_atom": -0.552, "structure_is_from": "the Materials Project"}, {"formula": "K", "share_of_atoms": 0.056}], "energy_above_that_mixture_meV_per_atom": 13}, "notes_on_the_results": {"notes": ["The values with spin–orbit coupling rest on a further run, with no atom moved. All the others leave it out. In our tests on four compounds of Pb, formation energies lay 0.12 eV per atom below measured enthalpies on average without the coupling, and 0.03 below with it. The states vary steeply with energy near the Fermi level, so their average can be far from the density at that level itself.", "With a gap as narrow as this crystal's, r²SCAN+rVV10 can put the wrong valley lowest, as it does in Ge.", "The relaxed crystal is itself among the listed phases, one from OQMD.", "No moments survive from a start with parallel spins.", "The band gap is direct, at M. The valence bands are as high at A, to within 0.01 eV. r²SCAN puts ytterbium's filled 4f states too high, so the real gap may be much wider than r²SCAN's.", "With spin–orbit coupling it has no gap, as the valence and conduction bands touch."]}, "run_times": {"relaxation_and_ground_state": ["The learned potential PET-MAD, first guess at the structure, which DFT may not use (6 atoms): 12 s on 4 vCPUs (AMD EPYC).", "r²SCAN+rVV10 single point, 5 runs (6 atoms): from 7 s (75 k-points, light settings) to 14 s (256 k-points) on 4 vCPUs (AMD EPYC), summing to 52 s.", "r²SCAN+rVV10 relaxation, 2 runs (6 atoms): 12 s (150 k-points, 2 steps) and 19 s (64 k-points, 6 steps) on 4 vCPUs (AMD EPYC).", "r²SCAN+rVV10 single point with band energies, 2 runs (6 atoms, 96 k-points): 10 s (bands at 15 k-points) and 18 s (bands at 71 k-points) on 4 vCPUs (AMD EPYC).", "r²SCAN+rVV10+SOC single point with band energies (6 atoms, 75 k-points, bands at 11 k-points): 11 s on 16 vCPUs (Intel Xeon).", "r²SCAN+rVV10+SOC single point with density of states (6 atoms, 72 k-points, 576-point k-mesh for the density of states): 1.8 min on 16 vCPUs (Intel Xeon).", "Together these used 40 vCPU-minutes."]}}